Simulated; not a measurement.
{"formula": "WCr2B4", "space_group": "Immm", "property": "electric field gradients and quadrupole couplings", "method": {"name": "r²SCAN", "program": "dft", "known_error": "In our tests on 74 crystals, none a known magnet or with a U, 83 quadrupole couplings lay typically 10% from the measured ones, but small ones can be far off, and in four salts with nearly degenerate d orbitals Fe's Mössbauer splittings were mostly 1.6 to 3 times too large."}, "notes": ["The gradients are for atoms at rest. Vzz is the tensor's principal value of largest size. A coupling is the size of eQVzz/h, for the isotope's tabulated quadrupole moment Q (Stone, IAEA, INDC(NDS)-0833, 2021). A site's number counts its element's sites in the structure's order.", "Spin–orbit coupling is left out, which can move the gradients at and beside W. In our tests it moved some heavy elements' by next to nothing, and Bi's in Bi₂Se₃ by over half.", "We haven't compared a gradient at W with measurement, so the known error doesn't cover it.", "The gradients are those of the magnetic state, whose order, uneven filling of the orbitals or slight distortion can give a site a gradient or an asymmetry that the structure's symmetry forbids. Where it makes a site's atoms differ, the largest is given. An NQR line leaves out the hyperfine field of that order, which would split it.", "The remaining notes are on the crystal's structure and ground state.", "r²SCAN puts the magnetic metals Cr, Fe and Co too low in energy beside many of their compounds, so one that has been made can seem unstable, most of all where that element is among its competing phases.", "r²SCAN can give a metal moments that are too large, or that the real one lacks, and can choose the wrong order."], "caution": "Some of these results are doubtful; see the notes after them.", "values": {"sites": {"W": {"Vzz_1e21_V_per_m2": 14.8, "asymmetry": 0.29}, "Cr": {"Vzz_1e21_V_per_m2": 1.92, "asymmetry": 0.02, "isotope": "53Cr", "quadrupole_coupling_size_MHz": 6.97, "highest_NQR_line_MHz": 3.49}, "B1": {"Vzz_1e21_V_per_m2": -0.1, "asymmetry": 0.83, "Vzz_axis": "along b", "isotope": "11B", "quadrupole_coupling_size_MHz": 0.094, "highest_NQR_line_MHz": 0.052}, "B2": {"Vzz_1e21_V_per_m2": -0.23, "asymmetry": 0.55, "Vzz_axis": "at 22° to its shortest bond (to B)", "isotope": "11B", "quadrupole_coupling_size_MHz": 0.227, "highest_NQR_line_MHz": 0.119}}}, "structure": {"cell": {"a": 2.975, "b": 3.15, "c": 13.035}, "sites": [["W", "2a", 0, 0, 0], ["Cr", "4j", 0.5, 0, 0.1856], ["B", "4i", 0, 0, 0.4292], ["B", "4j", 0.5, 0, 0.3555]], "relaxed_in": "r²SCAN", "starting_structure": "a calculated one from the Alexandria database"}, "ground_state": {"method": "r²SCAN", "program": "dft", "energy_above_hull_meV_per_atom": 41, "magnetic_order": "antiferromagnetic"}, "notes_on_the_results": {"notes": ["By Löwdin's projections, B1's p orbital along the axis of Vzz holds 0.94 electrons, and the two across it 0.86 each on average; B2's p orbital along the axis of Vzz holds 0.85 electrons, and the two across it 0.90 each on average. These counts move charge from anions to cations, so they compare only between sites with like neighbours, and to about 0.03 electron. In our tests an imbalance of under 0.2 electron followed the gradient poorly.", "At W and Cr, a coarser mesh of k-points may change the gradient by up to a quarter, or by 0.04 × 10²¹ V/m² where it is small.", "Where the asymmetry is near 1, Vzz's sign and axis say little."]}, "run_times": {"this_property": ["r²SCAN single point with electric field gradients, 2 runs (14 atoms, spin-polarised): 51 s (756 k-points) and 73 s (1,440 k-points) on 16 vCPUs (AMD EPYC).", "r²SCAN single point (14 atoms, 800 k-points, spin-polarised): 60 s on 16 vCPUs (AMD EPYC).", "Together these used 49 vCPU-minutes."]}}